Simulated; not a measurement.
{"formula": "GaPTeSe3", "space_group": "P1", "property": "electric field gradients and quadrupole couplings", "method": {"name": "r²SCAN+rVV10", "program": "dft", "known_error": "In our tests on 74 crystals, 83 quadrupole couplings of various elements lay typically 10% from the measured ones, and within 25% four times in five, though small ones can be far off."}, "notes": ["The gradients are for atoms at rest. Vzz is the tensor's principal value of largest size. A coupling is the size of eQVzz/h, for the isotope's tabulated quadrupole moment Q (Stone, IAEA, INDC(NDS)-0833, 2021). A site's number counts its element's sites in the structure's order.", "Spin–orbit coupling is left out, which can move the gradients at and beside Te. In our tests it moved some heavy elements' by next to nothing, and Bi's in Bi₂Se₃ by over half.", "The remaining notes are on the crystal's structure and ground state.", "Without spin–orbit coupling, a narrow gap in r²SCAN+rVV10 of a compound of Sb, Te, Hg or Tl can be too wide as well as too narrow."], "caution": "Some of these results are doubtful; see the notes after them.", "values": {"sites": {"Ga": {"Vzz_1e21_V_per_m2": 2.63, "asymmetry": 0.49, "Vzz_axis": "at 59° to its shortest bond (to Se)", "isotope": "69Ga", "quadrupole_coupling_size_MHz": 10.9, "highest_NQR_line_MHz": 5.65}, "P": {"Vzz_1e21_V_per_m2": -1.45, "asymmetry": 0.35}, "Te": {"Vzz_1e21_V_per_m2": 69.7, "asymmetry": 0.92}, "Se1": {"Vzz_1e21_V_per_m2": 40.8, "asymmetry": 0.8}, "Se2": {"Vzz_1e21_V_per_m2": 41.5, "asymmetry": 0.94}, "Se3": {"Vzz_1e21_V_per_m2": 42.0, "asymmetry": 0.91}}}, "structure": {"cell": {"a": 5.804, "b": 5.954, "c": 6.246, "alpha": 116.29, "beta": 117.35, "gamma": 90.65}, "sites": [["Ga", "1a", 0, 0, 0], ["P", "1a", 0.262, 0.7711, 0.5082], ["Te", "1a", 0.8555, 0.41, 0.2354], ["Se", "1a", 0.1556, 0.1139, 0.75], ["Se", "1a", 0.3775, 0.8747, 0.2634], ["Se", "1a", 0.5966, 0.6492, 0.7539]], "relaxed_in": "r²SCAN+rVV10", "starting_structure": "a calculated one from the Open Quantum Materials Database"}, "ground_state": {"method": "r²SCAN+rVV10", "program": "dft", "energy_above_hull_meV_per_atom": 59, "magnetic_order": "none"}, "notes_on_the_results": {"notes": ["By Löwdin's projections, Ga's p orbital along the axis of Vzz holds 0.58 electrons, and the two across it 0.61 each on average. These counts move charge from anions to cations, so they compare only between sites with like neighbours, and to about 0.03 electron. In our tests an imbalance of under 0.2 electron followed the gradient poorly.", "Where the asymmetry is near 1, Vzz's sign and axis say little."]}, "run_times": {"this_property": ["r²SCAN+rVV10 single point with electric field gradients (6 atoms, 252 k-points): 13 s on 16 vCPUs (AMD EPYC).", "r²SCAN+rVV10 single point (6 atoms, 252 k-points): 12 s on 16 vCPUs (AMD EPYC).", "Together these used 6.7 vCPU-minutes."]}}